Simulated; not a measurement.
{"formula": "La3Ta2N6", "space_group": "I4/mmm", "property": "plasma frequency and Fermi velocity", "method": {"name": "r²SCAN", "program": "The DFT code and BoltzTraP2 26.3.1", "known_error": "In our tests on 28 metals, its plasma frequencies missed the measured ones by 13% in the median and were mostly too high, most of all in the magnets Fe and FeSn, at 1.7 and 2.6 times the measured."}, "notes": ["BoltzTraP2 interpolated the bands from 2044 irreducible k-points. The sums over the Fermi surface are at 300 K, without spin–orbit coupling. The plasma frequency is Drude's, unscreened. All electrons are taken to have one mean free path λ, which isn't calculated. Correlations that make electrons heavier are left out."], "structure": {"cell": {"a": 4.07, "c": 20.177}, "sites": [["La", "2a", 0, 0, 0], ["La", "4e", 0, 0, 0.1805], ["Ta", "4e", 0, 0, 0.3988], ["N", "4e", 0, 0, 0.3024], ["N", "8g", 0, 0.5, 0.0861]], "relaxed_in": "r²SCAN", "starting_structure": "a measured one from the Crystallography Open Database"}, "values": {"plasma_frequency_eV": 2.78, "rms_fermi_velocity_1e5_m_per_s": 5.48, "resistivity_times_mean_free_path_1e-16_ohm_m2": 38.8, "lowest_plasma_frequency_eV": 0.39, "highest_plasma_frequency_eV": 3.4, "resistivity_times_mean_free_path_along_best_axis_1e-16_ohm_m2": 26.3, "resistivity_times_mean_free_path_along_worst_axis_1e-16_ohm_m2": 739}, "ground_state": {"method": "r²SCAN", "program": "dft", "energy_above_hull_meV_per_atom": 0, "magnetic_order": "none"}, "notes_on_the_results": {"notes": ["The plasma frequency is 3.40 eV in the ab plane and 0.39 along c, with a root mean square of 2.78.", "The resistivity times λ is 26.3 × 10⁻¹⁶ Ω m² in the ab plane and 739 along c, with a harmonic mean of 38.8."]}, "run_times": {"this_property": ["r²SCAN single point with band energies (11 atoms, 256 k-points, bands at 60 k-points): 23 s on 4 vCPUs (AMD EPYC).", "r²SCAN single point with band energies, 8 runs (11 atoms, 256 k-points): from 5 s (bands at 157 k-points) to 82 s (bands at 2,044 k-points) on 16 vCPUs (AMD EPYC), summing to 3.4 min.", "BoltzTraP2, band interpolation and Boltzmann transport, 5 runs (11 atoms, 4 bands): from 3 s (60 irreducible k-points) to 25 s (2,044 irreducible k-points) on 4 vCPUs (Intel Xeon), summing to 42 s.", "Together these used 59 vCPU-minutes."]}}